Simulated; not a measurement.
{"film": "amorphous HfO₂", "gas": "O₂", "method": "Plane-wave PAW DFT in VASP 6.6.1, at Γ, in fixed periodic cells with one neutral molecule or atom of the gas. The learned potential PET-MAD-S 1.6, with D3, proposed the sites and paths, and chose the optimiser's steps. It knows no spin, so it was shown N₂ in place of O₂. The search can therefore miss places where O₂ takes an electron from the film or reacts with it. Any structure here was then relaxed on r²SCAN+rVV10's own forces, with a cutoff of 400 eV and VASP's standard PAW datasets for most non-metals. Those settings also gave the vibrations, and leave multiple bonds such as N₂'s about 1% too long. Energies are single points at those structures, with more accurate datasets and a cutoff of 600 eV, in r²SCAN+rVV10, rev-vdW-DF2, PBE0-D3(BJ) and r²SCAN. The last lacks long-range dispersion, and any of them may prefer another site or path than the first's. O₂ is held in its triplet. Energies have no zero-point or thermal term, unless they say so.", "cells": "The film is modelled by 6 periodic cells, with no surface, which were chosen from 12 for a low energy and a wide gap. First the learned potential PET-MAD-S 1.6 quenched them from the melt at a median of about 70 K/ps, with springs to keep hot anions from pairing. r²SCAN, in an earlier build of our DFT code, then aged each by keeping whichever of over 100 local disturbances lowered it, and r²SCAN+rVV10 relaxed it to zero stress. This case tried 5 of them, with their atoms relaxed again in VASP.", "check_against_measurements": "This case has no verdict of its own. r²SCAN+rVV10's medians, with zero-point energy, were compared with measurements by marks that were set beforehand. For He, Ne, H₂, O₂, Ar and N₂ in plain, melt-quenched amorphous SiO₂ they're 0.07 eV from silica glass's heats of solution on average, and five bind too strongly. That passes the mark of 0.1 eV, but is 64% of their mean size, so it shows little more than that they're small. SiO₂ of ordinary density that was built by bond switching does the same.", "known_errors": "These are in r²SCAN+rVV10, with percentages of the values' mean size. A case's cells scatter by 0.12 eV (33%) on average, as a standard deviation, so a median of five is itself rough. In cells of 22 films, nearly all of light elements, eight k-points, relaxing at the final settings, or single points in a second code (our DFT code) each moved the value by at most 0.006 eV (under 2%) on average, as did eight copies of the cell with one molecule, in the learned potential. A harder search from another seed found a site more than 0.05 eV lower in 1 of 30 cells, by 0.38 eV (57% of that one).", "film_alone": {"atoms_in_a_cell": {"Hf": 36, "O": 72}, "density_g_per_cm3": 9.67, "median_gap_at_Γ_eV": {"r²SCAN+rVV10": 4.43, "rev-vdW-DF2": 3.94, "PBE0-D3(BJ)": 6.33, "r²SCAN": 4.45}}, "definitions": "A cell's energy of solution is that of moving one molecule or atom from the vacuum to the lowest site found in that cell, and is negative where it binds. The gas has to stay whole, with no new covalent bond, though it may bind to a metal's ion, and H₂O, NH₃, HF and H₂ to any cation. The potential relaxed it from dozens of starts in each cell, and r²SCAN+rVV10 from the lowest few of those. A real film also has rare sites that cells so small lack, which could hold the first of a gas more tightly. The gas's vibrations are harmonic, with the film held. One whose force constant is negative or under 0.05 eV/Å² is listed as soft, and is raised to that wherever it's used. The film's strain energy is that of its atoms as they stand, with the gas taken away, minus the relaxed film's. Two of the film's atoms count as bonded up to 0.33 Å beyond their covalent radii's sum, but not a metal to a metal, Si or Ge, nor two cations that only share an edge. A bond is listed as broken or made only if their distance also changes by more than 0.5 Å.", "cells_with_a_value": 5, "doubts": ["Some of these results are doubtful; see the notes after them."], "free_gas_in_r²SCAN+rVV10": {"bonds_Å": [1.224], "wavenumbers_per_cm": [1640]}, "median_energy_of_solution_eV": {"r²SCAN+rVV10": 1.04, "rev-vdW-DF2": 1.12, "PBE0-D3(BJ)": 1.61, "r²SCAN": 1.42}, "methods_with_dispersion_agree": {"on_the_sign": true, "spread_eV": 0.57, "as_a_percent_of_r²SCAN+rVV10's": 55}, "r²SCAN+rVV10's_median_with_the_gas's_zero-point_energy_eV": 1.1, "by_cell": {"cell 1": {"energy_above_the_free_gas_eV": {"r²SCAN+rVV10": 1.16, "rev-vdW-DF2": 1.22, "PBE0-D3(BJ)": 1.76, "r²SCAN": 1.56}, "r²SCAN+rVV10": {"zero-point_energy_above_the_free_gas's_eV": 0.07, "gas's_wavenumbers_per_cm": [210, 240, 270, 330, 450, 1310], "gas's_bonds_Å": [1.261], "nearest_contacts_Å": "O···O 2.16, O···Hf 2.29, O···O 2.38, O···Hf 2.45, O···O 2.48, O···O 2.52", "gas's_Bader_charge": -0.37, "gas's_share_of_its_free_spin": 0.76, "from_its_centre_to_the_untouched_film's_nearest_atom_Å": 1.98, "film's_largest_move_Å": "O 0.28", "film's_strain_energy_eV": 0.57, "film's_bonds_changed": "none", "gas's_atoms_from_its_centre_Å": "O -0.02 0.01 0.63; O 0.02 -0.01 -0.63", "film's_atoms_within_4_Å_of_that_centre": "O 0.86 -2.00 -0.58; O -1.23 -2.19 0.43; O 1.61 1.69 1.00; Hf 0.70 -1.95 1.58; O -0.58 2.58 -0.09; O -2.52 0.50 -0.67; Hf -1.35 1.66 -1.80; O -1.72 1.07 2.09; O 2.60 -1.18 0.88; O 0.64 1.78 -2.37; Hf -0.05 2.21 2.09; O 0.20 -0.43 3.12; Hf 1.44 2.89 -0.80; O 3.25 0.14 -1.08; Hf 2.65 -1.77 -1.38; O 1.44 -1.19 -2.97; O -1.64 -0.20 -3.10; Hf -2.82 -1.45 -1.67; Hf 3.46 0.83 1.00; O -1.17 -2.54 -2.46; Hf -0.49 -3.60 -0.84; Hf -3.57 0.18 1.11; O -2.74 -1.42 2.45"}}, "cell 2": {"energy_above_the_free_gas_eV": {"r²SCAN+rVV10": 1.73, "rev-vdW-DF2": 2.03, "PBE0-D3(BJ)": 1.95, "r²SCAN": 2.1}, "r²SCAN+rVV10": {"zero-point_energy_above_the_free_gas's_eV": 0.06, "gas's_wavenumbers_per_cm": [160, 200, 220, 280, 340, 1490], "gas's_bonds_Å": [1.231], "nearest_contacts_Å": "O···Hf 2.27, O···O 2.34, O···O 2.35, O···O 2.38, O···O 2.43, O···O 2.60", "gas's_Bader_charge": -0.22, "gas's_share_of_its_free_spin": 0.88, "from_its_centre_to_the_untouched_film's_nearest_atom_Å": 1.62, "film's_largest_move_Å": "O 1.31", "film's_strain_energy_eV": 0.88, "part_of_that_which_stays_once_the_film_is_relaxed_without_the_gas_eV": 0.36, "film's_bonds_changed": {"broken": {"Hf–O": 6}, "made": {"Hf–O": 6}}, "gas's_atoms_from_its_centre_Å": "O -0.57 -0.16 0.16; O 0.57 0.16 -0.16", "film's_atoms_within_4_Å_of_that_centre": "O 0.67 -2.16 0.15; O 0.10 2.49 -0.01; O 0.98 0.05 2.41; Hf -2.70 -0.15 -0.62; O -1.70 0.92 -2.03; O -2.42 0.86 1.19; O 1.20 1.44 -2.13; O 0.58 -1.28 -2.50; Hf 0.51 -1.91 2.17; O -1.98 -1.67 -1.84; Hf 2.29 2.32 -0.46; O 3.24 0.38 -0.66; Hf -1.47 2.68 1.32; Hf -0.42 -2.91 -1.61; O -1.40 -1.58 2.81; Hf -0.82 2.84 -1.95; Hf 2.40 -0.28 -2.63; O 2.63 -1.82 1.73; Hf -0.64 -0.01 -3.63; O 2.54 2.13 1.64; O -3.30 -1.64 0.71; Hf 3.26 0.29 2.09; Hf 2.52 -3.02 -0.07; O -2.38 3.08 -0.62; O -0.74 2.30 3.17"}}, "cell 3": {"energy_above_the_free_gas_eV": {"r²SCAN+rVV10": 0.34, "rev-vdW-DF2": 0.5, "PBE0-D3(BJ)": 0.67, "r²SCAN": 0.71}, "r²SCAN+rVV10": {"zero-point_energy_above_the_free_gas's_eV": 0.05, "gas's_wavenumbers_per_cm": [130, 160, 170, 240, 280, 1550], "gas's_bonds_Å": [1.229], "nearest_contacts_Å": "O···Hf 2.45, O···O 2.49, O···O 2.51, O···O 2.54, O···O 2.59, O···O 2.62", "gas's_Bader_charge": -0.13, "gas's_share_of_its_free_spin": 0.93, "from_its_centre_to_the_untouched_film's_nearest_atom_Å": 2.48, "film's_largest_move_Å": "O 0.13", "film's_strain_energy_eV": 0.15, "film's_bonds_changed": "none", "gas's_atoms_from_its_centre_Å": "O 0.54 -0.29 0.02; O -0.54 0.29 -0.02", "film's_atoms_within_4_Å_of_that_centre": "O 0.79 0.43 -2.40; O -1.52 -1.63 1.43; O 0.83 2.55 0.49; O -1.12 0.98 2.32; O -1.87 -1.12 -1.78; Hf 1.24 2.11 -1.56; O 1.06 -2.65 0.64; Hf -2.31 0.92 -1.60; O 1.50 0.51 2.60; O -0.84 2.35 -1.91; O 2.84 1.29 -0.48; O -2.27 2.50 0.23; O -3.41 -0.06 -0.17; Hf 2.55 1.75 1.47; Hf -0.80 2.84 1.75; Hf -2.77 -2.08 -0.07; Hf 0.23 -2.51 2.56; Hf -2.52 -0.43 2.75; O -1.54 -3.46 -0.97; Hf -0.92 -2.55 -2.86; O -0.72 -1.20 3.74"}}, "cell 4": {"energy_above_the_free_gas_eV": {"r²SCAN+rVV10": 1.04, "rev-vdW-DF2": 1.12, "PBE0-D3(BJ)": 1.61, "r²SCAN": 1.42}, "r²SCAN+rVV10": {"zero-point_energy_above_the_free_gas's_eV": 0.06, "gas's_wavenumbers_per_cm": [150, 220, 230, 290, 350, 1370], "gas's_bonds_Å": [1.25], "nearest_contacts_Å": "O···O 2.29, O···Hf 2.32, O···O 2.36, O···O 2.39, O···Hf 2.41, O···O 2.43", "gas's_Bader_charge": -0.32, "gas's_share_of_its_free_spin": 0.82, "from_its_centre_to_the_untouched_film's_nearest_atom_Å": 2.08, "film's_largest_move_Å": "O 0.73", "film's_strain_energy_eV": 0.41, "film's_bonds_changed": {"broken": {"Hf–O": 2}, "made": {"Hf–O": 1}}, "gas's_atoms_from_its_centre_Å": "O 0.30 -0.43 0.34; O -0.30 0.43 -0.34", "film's_atoms_within_4_Å_of_that_centre": "O -0.75 -0.99 -2.09; O 2.40 0.64 0.13; Hf 0.14 -2.43 -0.99; O -1.01 -2.37 0.81; Hf -1.90 1.88 0.50; O -0.10 2.60 1.04; O -2.37 0.22 1.53; O 2.05 -1.32 -1.49; O -0.09 -0.29 3.01; O -1.93 1.78 -1.55; O 1.59 -2.75 0.59; O 2.15 -0.97 2.30; Hf 1.97 2.61 0.48; Hf 0.51 -2.25 2.37; O 1.28 0.86 -2.96; Hf 3.06 -1.26 0.54; Hf 2.95 0.56 -1.93; Hf -0.36 0.02 -3.73; O 2.26 2.08 2.53"}}, "cell 5": {"energy_above_the_free_gas_eV": {"r²SCAN+rVV10": 0.86, "rev-vdW-DF2": 1.01, "PBE0-D3(BJ)": 1.26, "r²SCAN": 1.24}, "r²SCAN+rVV10": {"zero-point_energy_above_the_free_gas's_eV": 0.06, "gas's_wavenumbers_per_cm": [150, 180, 200, 250, 290, 1520], "gas's_bonds_Å": [1.23], "nearest_contacts_Å": "O···O 2.45, O···O 2.49, O···O 2.54, O···O 2.59, O···Hf 2.60, O···O 2.61", "gas's_Bader_charge": -0.18, "gas's_share_of_its_free_spin": 0.9, "from_its_centre_to_the_untouched_film's_nearest_atom_Å": 2.2, "film's_largest_move_Å": "O 0.29", "film's_strain_energy_eV": 0.33, "film's_bonds_changed": "none", "gas's_atoms_from_its_centre_Å": "O 0.31 -0.11 -0.52; O -0.31 0.11 0.52", "film's_atoms_within_4_Å_of_that_centre": "O 2.09 -1.00 0.91; O -1.62 1.26 -1.44; O -0.61 -2.40 1.15; O 1.40 2.23 -1.09; O 1.91 1.58 1.60; Hf 0.16 1.47 -2.57; Hf 2.84 0.91 -0.24; O -2.87 -0.15 0.93; Hf -2.30 1.97 0.40; O -2.15 -1.58 -1.53; O -1.55 1.34 2.30; O 0.94 -2.58 -1.42; O -0.02 -0.55 -3.05; Hf 1.36 -2.82 0.44; O 2.45 0.06 -2.09; O -0.61 3.08 0.72; Hf -2.57 -2.16 0.35; Hf 2.03 -0.44 2.83; Hf 0.14 2.33 2.64; Hf 1.87 -1.69 -2.96; O 0.62 0.72 3.82"}}}, "notes_on_the_results": {"doubts": ["At cell 1's lowest site, the gas has taken 0.4 of an electron, so it's partly an ion, which semilocal functionals tend to favour.", "At cell 1's lowest site, some of the gas's spin has passed to the film.", "At cell 4's lowest site, the gas has taken 0.3 of an electron, so it's partly an ion, which semilocal functionals tend to favour."]}, "run_times": ["r²SCAN+rVV10 relaxation and vibrations of the free gas, in VASP (2 atoms): 442 s on 16 vCPUs (AMD EPYC).", "single points in r²SCAN+rVV10, then rev-vdW-DF2, then r²SCAN, then PBE0-D3(BJ), in VASP, 15 runs (2 to 110 atoms): 340 to 11,750 s each on 16 vCPUs (AMD EPYC, Intel Xeon).", "r²SCAN+rVV10 relaxation of the film alone, in VASP, 11 runs (108 atoms): 237 to 1,458 s each on 16 vCPUs (AMD EPYC, Intel Xeon).", "the search for sites and paths with the learned potential PET-MAD-S 1.6, 5 runs (110 atoms): 8,524 to 12,373 s each on 16 vCPUs (AMD EPYC, Intel Xeon).", "r²SCAN+rVV10 relaxation of the gas at a site, in VASP, 10 runs (110 atoms): 897 to 4,867 s each on 16 vCPUs (AMD EPYC, Intel Xeon).", "r²SCAN+rVV10 search for the saddle at a top, in VASP, 58 runs (110 atoms): 1,286 to 13,574 s each on 16 vCPUs (AMD EPYC, Intel Xeon).", "single points in r²SCAN+rVV10, in VASP, 9 runs (108 atoms): 294 to 557 s each on 16 vCPUs (AMD EPYC, Intel Xeon).", "r²SCAN+rVV10 vibrations of the gas in the held film, in VASP, 9 runs (110 atoms): 1,328 to 3,949 s each on 16 vCPUs (AMD EPYC, Intel Xeon).", "r²SCAN+rVV10 relaxations from both sides of the highest top, in VASP, 5 runs (110 atoms): 3,377 to 12,981 s each on 16 vCPUs (AMD EPYC, Intel Xeon)."]}